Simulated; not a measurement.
{"step": "N2H4* → NH2NH* + H*", "covered_by": "NH*, 14 in the cell, or 12.5 a nm²", "face": "Mo(110)", "about": "Part of a network of reactions for the thermal atomic layer deposition of Mo on itself. The slab was cut from the crystal at rev-vdW-DF2's lattice (a = 3.149 Å), and is 6.7 Å thick, with its lowest 50% of atoms held. In rev-vdW-DF2's tests of this slab with Cl, CO and an adatom, a finer k-mesh than the energies' moved an energy of adsorption by up to 0.03 eV (1.5%), a wider cell (where the site was the same) by 0.02 eV (0.8%), and more held layers by 0.02 eV (0.9%), where the percentages are of those energies' mean size. ", "method": "Plane-wave PAW DFT in our DFT code. rev-vdW-DF2 made the structures and vibrations, from starts that learned potentials proposed, and r²SCAN+rVV10, optB88-vdW and RPBE are single points on those structures. optB88-vdW is close kin to rev-vdW-DF2, so their agreement shows little. RPBE has no dispersion, so it binds large fragments too weakly, to the slab and to each other. A star marks what is adsorbed. Energies are electronic, with no zero-point energy unless they say so. PET-MAD ran with D3 dispersion. The slab is Mo64, with its lowest 32 atoms held, in a cell of 1.12 nm² by 25 Å, with a dipole correction. Its k-mesh is 2×2 shifted for structures and 3×3 for energies, which are extrapolated from a Gaussian smearing of 0.2 eV. Each energy had a search for lower electronic states. rev-vdW-DF2's also tested for a magnet, and the other methods have spin only where it found one. In a bond or a structure the slab's atoms are marked (s) and the layer's (l), and z is from the slab's highest atom under the layer alone. Atoms count as bonded within 1.22 times the sum of their covalent radii plus 0.1 Å, and hollows of different stacking aren't told apart. Wavenumbers are with the slab held still, so by the reduced mass the stretch of a bond to one of its atoms is too low, by up to about half where that atom is much the lighter. The layer is held still too, so the stretch of a heavy atom's bond to one of its light atoms can be several times too low. The layer's copies are spectators, and whatever the equation names is added to them. Every structure has that same count, which stay whole on the slab but are arranged anew, and its energy is taken against the layer alone, as its own search arranged it, which needn't be the lowest way. What is added can squeeze the spectators into the rest of a small cell, which can cost more than on a wide face at this coverage. Only a metal atom that is added, bare or in a complex, may bond to spectators, and not if one of its ligands is their like. Any other bond to one counts as another species, and so as another step. Whether such a layer would form, or last at a process's temperature, isn't tested here. Each reactant and product is at its lowest found, in a cell of its own with the whole layer.", "the_layer_alone_in_rev-vdW-DF2": {"copies_by_their_bonds": {"N to 3 Mo": 10, "N to 4 Mo": 4}}, "search": "The learned potential PET-MAD began 18 scans and 40 guesses with the bonds half made, tried tops in 64 further arrangements of the spectators, and refined the lowest. DFT tried 3 of its lowest paths, and a lower one may exist. Moves between sites, of the spectators too, are taken to be faster than the step.", "known_errors": ["Against 15 barriers of small molecules on Ru, Rh, Ir and NiAl, derived from measurements (three are those of functionals that match molecular beams, one of them RPBE), the mean absolute error was 0.41 eV (46% of the mean size) in rev-vdW-DF2, 0.50 (55%) in r²SCAN+rVV10, 0.35 (39%) in optB88-vdW and 0.16 (18%) in RPBE. On average rev-vdW-DF2 put the 7 from the gas 0.56 eV (77%) too low, the 5 splittings on the surface 0.29 eV (31%) too low and the 3 recombinations 0.28 eV (22%) too high. In rev-vdW-DF2, 29 differences between them of over 0.2 eV (0.87 on average) were 58% off, and 86% had the right sign. So rev-vdW-DF2 missed our pass mark (0.2 eV and 25%, with differences under 50% off and 85% right in sign). RPBE met it. Trends between faces are barely tested. No measured case had a halogen, a precursor or a large ligand, or was on Mo or a silicide.", "That check is of clean faces. Among spectators only two values were checked, water's binding among O on Ru and CO's barrier to burning among O on Rh (with 0.44 of a layer, against the measured 0.5), and the mean absolute error was 0.18 eV (20% of the mean size) in rev-vdW-DF2, 0.33 (37%) in r²SCAN+rVV10, 0.18 (21%) in optB88-vdW and 0.27 (30%) in RPBE. These are too few for a pass.", "A lower arrangement may exist. A fragment that is no step's reactant has seldom had such a start.", "Of 161 random states and tops on covered faces, a search twice as long from another seed found one lower by over 0.1 eV for 29 (18%), by 1.12 eV at most, and only a higher one for 25. It found one for 1 of the 2 that had none.", "In 14 random cases with no spin in the narrower cells, VASP's r²SCAN+rVV10 gave the saddles' heights over their two ends within 0.008 eV of this program's on average (1.0% of their mean size), and 0.04 eV at worst."], "outcome": "The top is a saddle that was converged on DFT's forces, with a negative curvature along its mode. DFT relaxations from its two sides gave the structures before and after it. Those could stop at 0.05 eV/Å, so either may be a shelf and no true minimum.", "top_above_the_reactants_eV": {"covered": {"rev-vdW-DF2": 0.99, "r²SCAN+rVV10": 1.07, "optB88-vdW": 1.11, "RPBE": 1.33, "range": "0.34 eV, 30% of their mean size (0.12 eV without RPBE)"}, "clean": {"rev-vdW-DF2": 0.58, "r²SCAN+rVV10": 0.59, "optB88-vdW": 0.63, "RPBE": 0.69}}, "top_above_the_free_molecule_eV": {"covered": {"rev-vdW-DF2": 0.25, "r²SCAN+rVV10": 0.19, "optB88-vdW": 0.34, "RPBE": 1.5, "range": "1.31 eV, 230% of their mean size (0.15 eV without RPBE)", "signs": "agree"}, "clean": {"rev-vdW-DF2": -1.15, "r²SCAN+rVV10": -1.29, "optB88-vdW": -1.09, "RPBE": -0.22}}, "top_above_the_products_eV": {"covered": {"rev-vdW-DF2": 1.52, "r²SCAN+rVV10": 1.6, "optB88-vdW": 1.58, "RPBE": 1.65, "range": "0.13 eV, 8% of their mean size (0.08 eV without RPBE)"}, "clean": {"rev-vdW-DF2": 1.83, "r²SCAN+rVV10": 1.93, "optB88-vdW": 1.87, "RPBE": 1.81}}, "reaction_energy_eV": {"covered": {"rev-vdW-DF2": -0.53, "r²SCAN+rVV10": -0.53, "optB88-vdW": -0.47, "RPBE": -0.32, "range": "0.21 eV, 45% of their mean size (0.06 eV without RPBE)", "signs": "agree"}, "clean": {"rev-vdW-DF2": -1.25, "r²SCAN+rVV10": -1.34, "optB88-vdW": -1.24, "RPBE": -1.12}}, "rise_of_the_top_from_the_clean_face_eV": {"rev-vdW-DF2": 1.41, "r²SCAN+rVV10": 1.47, "optB88-vdW": 1.42, "RPBE": 1.72, "range": "0.31 eV, 21% of their mean size (0.06 eV without RPBE)", "signs": "agree"}, "rates": {"about": "By transition-state theory, at kT/h over the highest in free energy of the top and the two sides, with no tunnelling, diffusion or count of equivalent paths. Where two fragments meet, a constant is per site, and is to be multiplied by both coverages. The adsorbate's atoms vibrate harmonically on a rigid slab, with imaginary modes and those under 50 cm⁻¹ raised to that, which understates the entropy of what is loosely bound. They leave out the layer's own vibrations and the entropy of its arrangements.", "°C": [200, 300, 400], "forward": {"rev-vdW-DF2_zero_point_change_to_the_top_eV": -0.21, "rev-vdW-DF2_prefactor_over_the_top_at_300_°C_per_s": "7.8e+11", "log10_rate_constant_per_s": {"rev-vdW-DF2": [3.6, 5.1, 6.1], "r²SCAN+rVV10": [2.8, 4.4, 5.5], "optB88-vdW": [2.3, 4.0, 5.2], "RPBE": [0.0, 2.0, 3.5], "range": [3.6, 3.1, 2.6], "range_without_RPBE": [1.3, 1.1, 0.9]}}, "backward": {"rev-vdW-DF2_zero_point_change_to_the_top_eV": -0.07, "rev-vdW-DF2_prefactor_over_the_top_at_300_°C_per_s": "4.9e+12", "log10_rate_constant_per_s": {"rev-vdW-DF2": [-2.8, -0.1, 1.9], "r²SCAN+rVV10": [-3.7, -0.8, 1.3], "optB88-vdW": [-3.5, -0.6, 1.4], "RPBE": [-4.2, -1.2, 0.9], "range": [1.4, 1.1, 1.0], "range_without_RPBE": [0.9, 0.7, 0.6]}}, "from_the_gas": {"about": "Of an ideal gas that is trapped at every collision, and then either leaves or takes this step, on 15 sites a nm². It assumes a free way to where the path begins, which may be a ready hole in the layer, so the real chance may be orders of magnitude lower.", "collisions_per_site_and_s_at_10_Pa": [14000.0, 13000.0, 12000.0], "log10_chance_per_collision_if_the_way_in_is_free": {"rev-vdW-DF2": [-6.0, -5.7, -5.5], "r²SCAN+rVV10": [-5.3, -5.2, -5.0], "optB88-vdW": [-6.9, -6.5, -6.1], "RPBE": [-19.3, -16.7, -14.8], "range": [14.0, 11.5, 9.8], "range_without_RPBE": [1.6, 1.3, 1.1]}}}, "in_rev-vdW-DF2": {"apart": {"N2H4*": "N to 1 Mo", "H*": "H to 3 Mo", "NH2NH*": "N to 2 Mo"}, "along_the_path": {"before": {"eV_against_the_top_on_the_structures_mesh": -0.64, "parting_N1–H2_Å": 1.03, "bonded": "N to 1 Mo (×2)"}, "top": {"eV_against_the_top_on_the_structures_mesh": 0.0, "parting_N1–H2_Å": 1.41, "bonded": "N to 1 Mo (×2); H to 2 Mo"}, "after": {"eV_against_the_top_on_the_structures_mesh": -0.61, "parting_N1–H2_Å": 2.21, "bonded": "N to 1 Mo (×2); H to 3 Mo"}}, "at_the_top": {"bonds_to_the_slab_Å": {"N1–Mo(s)": [2.22], "H2–Mo(s)": [2.07, 2.09], "N4–Mo(s)": [2.31]}, "own_bonds_Å": {"N1–H3": 1.03, "N1–N4": 1.41, "N4–H5": 1.03, "N4–H6": 1.04}, "bader_charge_e": -0.4, "bader_charges_e": {"N1": -0.71, "H2": 0.0, "H3": 0.3, "N4": -0.68, "H5": 0.32, "H6": 0.37}, "work_function_eV": {"the_layer_alone": 2.8, "with_it": 2.52}, "wavenumbers_cm-1": "1288i 221 274 307 335 397 517 672 906 932 991 1081 1209 1290 1562 3124 3235 3242", "to_the_nearest_spectators_Å": ["H6–N(l) 2.19", "N4–N(l) 2.60", "N4–N(l) 2.66"], "structure_Å": "N1 0.00 0.00 1.94; H2 1.06 0.45 1.13; H3 0.05 -0.68 2.72; N4 -1.12 0.85 1.99; H5 -1.08 1.55 2.75; H6 -2.02 0.33 2.05; Mo(s) -0.06 -0.72 -0.15; Mo(s) 1.45 1.95 -0.28; Mo(s) -1.26 1.86 -0.08; N(l) -4.03 0.32 1.17; N(l) 0.17 2.88 1.01; N(l) -2.61 2.85 1.07"}}, "notes": ["In RPBE the reactant lies above the free molecule at this structure, so barriers and rates from that state mean little there."], "doubts": ["The barrier to getting through the layer from the gas has no estimate here, and may be what limits this step."], "run_times": ["a search for a fragment's layers with the learned potential PET-MAD (100 atoms): 1,037 s on 16 vCPUs (AMD EPYC).", "anneals by molecular dynamics, and relaxations with a learned potential, and not DFT (92 atoms): 89 s on one shared H100.", "relaxations with a learned potential, and not DFT (92 atoms): 1 s on one shared H100.", "rev-vdW-DF2 relaxation of a slab in our DFT code, 5 runs (92 atoms): 44 to 127 s each on 16 vCPUs (AMD EPYC, Intel Xeon).", "rev-vdW-DF2 single point on a slab in our DFT code, with a search for lower electronic states, 4 runs (92 to 98 atoms): 22 to 427 s each on 16 vCPUs (AMD EPYC).", "a search for a fragment's poses with the learned potential PET-MAD (70 atoms): 176 s on 16 vCPUs (AMD EPYC).", "a search for a step's saddles with the learned potential PET-MAD, 2 runs (70 to 98 atoms): 1,137 to 1,387 s each on 16 vCPUs (AMD EPYC, Intel Xeon).", "a search for a fragment's poses among spectators with the learned potential PET-MAD (98 atoms): 478 s on 16 vCPUs (Intel Xeon).", "rev-vdW-DF2 search for a saddle and its ends in our DFT code, with the learned potential PET-MAD choosing the steps (98 atoms): 571 s on 16 vCPUs (AMD EPYC).", "r²SCAN+rVV10 single point on a slab in our DFT code, with a search for lower electronic states, 2 runs (92 to 98 atoms): 135 to 205 s each on 16 vCPUs (AMD EPYC).", "optB88-vdW single point on a slab in our DFT code, with a search for lower electronic states, 2 runs (92 to 98 atoms): 55 to 72 s each on 16 vCPUs (AMD EPYC).", "RPBE single point on a slab in our DFT code, with a search for lower electronic states, 2 runs (92 to 98 atoms): 43 to 206 s each on 16 vCPUs (AMD EPYC, Intel Xeon).", "rev-vdW-DF2 force constants of an adsorbate by finite differences in our DFT code (98 atoms): 2,137 s on 16 vCPUs (Intel Xeon)."]}